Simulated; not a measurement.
{"formula": "CuMnO2", "space_group": "C2/m", "property": "electric field gradients and quadrupole couplings", "method": {"name": "r²SCAN+U (U = 1.7 eV on Mn)", "program": "dft", "known_error": "In our tests on 74 crystals, none a known magnet or with a U, 83 quadrupole couplings lay typically 10% from the measured ones, but small ones can be far off, and in four salts with nearly degenerate d orbitals Fe's Mössbauer splittings were mostly 1.6 to 3 times too large."}, "notes": ["The gradients are for atoms at rest. Vzz is the tensor's principal value of largest size. A coupling is the size of eQVzz/h, for the isotope's tabulated quadrupole moment Q (Stone, IAEA, INDC(NDS)-0833, 2021).", "The gradients are those of the magnetic state, whose order, uneven filling of the orbitals or slight distortion can give a site a gradient or an asymmetry that the structure's symmetry forbids. Where it makes a site's atoms differ, the largest is given. An NQR line leaves out the hyperfine field of that order, which would split it.", "The remaining notes are on the crystal's structure and ground state.", "In our tests on oxides, the gap in r²SCAN with a U missed measured ones by 0.5 eV on average, and was about as often too wide as too narrow.", "r²SCAN+U can choose the wrong magnetic order, or give one to a crystal that really has none."], "caution": "The crystal's structure or ground state is in some doubt; see the notes after the results.", "structure": {"cell": {"a": 5.617, "b": 2.895, "c": 5.87, "beta": 103.99}, "sites": [["Cu", "2a", 0, 0, 0], ["Mn", "2d", 0, 0.5, 0.5], ["O", "4i", 0.0937, 0, 0.3197]], "relaxed_in": "r²SCAN+U (U = 1.7 eV on Mn)", "starting_structure": "a calculated one from the Materials Project"}, "values": {"sites": {"Cu": {"Vzz_1e21_V_per_m2": -8.41, "asymmetry": 0.21, "Vzz_axis": "towards a neighbouring O", "isotope": "63Cu", "quadrupole_coupling_size_MHz": 44.7, "highest_NQR_line_MHz": 22.5}, "Mn": {"Vzz_1e21_V_per_m2": 2.45, "asymmetry": 0.28, "isotope": "55Mn", "quadrupole_coupling_size_MHz": 19.6, "highest_NQR_line_MHz": 5.78}, "O": {"Vzz_1e21_V_per_m2": -3.5, "asymmetry": 0.77, "isotope": "17O", "quadrupole_coupling_size_MHz": 2.17, "highest_NQR_line_MHz": 0.596}}}, "measured": ["The measured asymmetry of the field gradient of its Cu atoms is 0.2, at 80 K, by nuclear magnetic and quadrupole resonance, on a powder (Zorko et al., Scientific Reports, 2015).", "The measured highest quadrupole resonance of its Cu atoms is 27.2 MHz, for ⁶³Cu, at 80 K, by nuclear quadrupole resonance, on a powder (Zorko et al., Scientific Reports, 2015)."], "ground_state": {"method": "r²SCAN+U", "program": "dft", "energy_above_hull_meV_per_atom": 0, "magnetic_order": "antiferromagnetic"}, "notes_on_the_results": {"notes": ["By Löwdin's projections, Cu's d orbitals hold 9.63 electrons, and dxy + dx²−y² − (dxz + dyz)/2 − dz² is +0.31, with z along the axis of Vzz. These counts move charge from anions to cations, so they compare only between sites with like neighbours, and to about 0.03 electron. A positive imbalance makes Vzz more positive, but uneven p orbitals, which aren't counted, often outweigh it.", "The remaining notes are on the crystal's structure and ground state.", "In its magnetic order, a distortion strains the crystal by up to 0.3%, which is averaged out in the structure that is given.", "The electrons with a U may settle in several states, and this is the lowest that a search found in this cell."]}, "run_times": {"this_property": ["r²SCAN+U single point with electric field gradients (8 atoms, 420 k-points, spin-polarised): 15 s on 16 vCPUs (AMD EPYC).", "r²SCAN+U single point (8 atoms, 420 k-points, spin-polarised): 26 s on 16 vCPUs (AMD EPYC).", "Together these used 11 vCPU-minutes."]}}